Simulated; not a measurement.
{"formula": "Mg3HgSe4", "space_group": "Pmn2_1", "property": "point defect", "of": {"defect": "Se on Hg's site"}, "method": {"name": "HSE06 supercell at one k-point, with the atoms held where r²SCAN+rVV10 left them after a search in PBEsol, and corrected for its size", "program": "VASP 6.6.1, with our DFT code for the band gap and the permittivities, and pydefect 0.10.1 for the correction", "known_error": "This sort of defect wasn't checked systematically, but donors' levels deeper than 0.1 eV were 0.3 eV from measured ones on average, and anion vacancies' 0.5 eV."}, "notes": ["Charges from +4 to −2 were calculated, in a supercell of 48 atoms whose images lie 10.1 Å apart. There, at one mean-value k-point, away from Γ, VASP relaxed 25 defect structures with PBEsol, and then, with r²SCAN+rVV10, the best at each charge that the defect held. A relaxation stops, often at its first step in the second functional, once it is predicted to gain under 4 meV more in the first or 8 meV in the second, and that gain is counted. One that runs out of steps may have up to 50 meV left. The size correction (after Kumagai and Oba) uses a static permittivity of 8.5 to 9.2 by axis.", "Only the nearest neighbours are listed, so longer bonds may be left out.", "The remaining notes are on the crystal's structure and ground state.", "The gap in r²SCAN+rVV10 is typically 20 to 30% too narrow, by our tests."], "caution": "Some of these results are doubtful; see the notes after them.", "structure": {"cell": {"a": 8.466, "b": 7.33, "c": 6.896}, "sites": [["Mg", "2a", 0, 0.1674, 0], ["Mg", "4b", 0.2496, 0.3337, 0.4996], ["Hg", "2a", 0, 0.833, 0.5028], ["Se", "2a", 0, 0.1767, 0.372], ["Se", "2a", 0, 0.8342, 0.8905], ["Se", "4b", 0.2425, 0.3378, 0.8718]], "relaxed_in": "r²SCAN+rVV10", "starting_structure": "a calculated one from the Alexandria database"}, "values": {"host_band_gap_eV": 2.57, "stable_charges": [2, 1, 0, -2], "transition_levels": [{"charges": "+2/+1", "above_valence_band_eV": 0.38, "below_conduction_band_eV": 2.19}, {"charges": "+1/0", "above_valence_band_eV": 0.72, "below_conduction_band_eV": 1.84}, {"charges": "0/-2", "above_valence_band_eV": 1.94, "below_conduction_band_eV": 0.63}]}, "ground_state": {"method": "r²SCAN+rVV10", "program": "our DFT code", "energy_above_hull_meV_per_atom": 30, "magnetic_order": "none"}, "notes_on_the_results": {"notes": ["VASP then ran HSE06 on five of the defect's structures and on the perfect cell, with the atoms held. Those are the states that were stable in r²SCAN or might become so, and the hybrid hasn't tested any other charge. The valence-band top is the perfect cell's highest level, moved by r²SCAN's step from its k-point to the true top, and the gap of 2.6 eV is HSE06's by our DFT code. These values leave out spin–orbit coupling, which narrows the ground state's gap by 0.10 eV.", "As the Fermi level rises through the gap, the defect's charge goes from +2 to +1, then 0, then −2. (+2/+1) lies 0.38 eV above the valence-band top and 2.19 eV below the conduction-band bottom. (+1/0) lies 0.72 eV above the valence-band top and 1.84 eV below the conduction-band bottom. (0/−2) lies 1.94 eV above the valence-band top and 0.63 eV below the conduction-band bottom. It takes more than one electron at once (negative U), and there the charge −1 lies 0.16 eV higher.", "Counting from the valence-band top, the study from r²SCAN+rVV10's energies, in the same gap, has (+2/+1) at 0.37 eV; (+1/0) at 0.75 eV; (0/−2) at 1.90 eV.", "At a charge of +2, it has 4 Se at 2.57 to 2.63 Å, where Hg had 4 Se at 2.67 Å. At a charge of +1, with one unpaired electron and 86% of the atoms' spin on two Se, it has 4 Se at 2.57 to 3.09 Å, where Hg had 4 Se at 2.67 Å, and lies 0.5 Å off the site. At a charge of 0, it has 3 Se at 2.58 to 2.61 Å, where Hg had 4 Se at 2.67 Å (of which 1 Se is now 3.50 Å away), and lies 0.9 Å off the site. At a charge of −2, it has 2 Se at 2.59 to 2.77 Å and 3 Mg at 2.79 to 2.87 Å, where Hg had 4 Se at 2.67 Å (of which 2 Se are now 3.72 Å away), and lies 1.6 Å off the site, and one Se atom has moved 0.8 Å away from the defect's site.", "HSE06 often makes so wide a gap too narrow, by a few tenths of an eV or, in the widest, by over 2 eV, so levels may lie further from one edge or both than is given, and one just inside the true gap may be missed."]}, "run_times": {"this_property": ["Our DFT code, r²SCAN single point, 2 runs (16 atoms): 12 s (24 k-points) and 42 s (96 k-points) on 4 vCPUs (AMD EPYC).", "Our DFT code, r²SCAN single point with band energies (16 atoms, 24 k-points, bands at 54 k-points): 20 s on 16 vCPUs (AMD EPYC).", "Our DFT code, r²SCAN single point with band energies, 2 runs (16 atoms): 24 s (24 k-points, bands at 9 k-points) and 34 s (54 k-points, bands at 4 k-points) on 4 vCPUs (AMD EPYC).", "Our DFT code, HSE06 single point with band energies (16 atoms, 36 k-points, bands at 1 k-point): 3.1 min on 16 vCPUs (AMD EPYC).", "Our DFT code, r²SCAN DFPT Γ-point phonons, permittivity and Born charges with their ground state (16 atoms, 36 k-points, further k-points of its own for the field's response): 2.1 min on 16 vCPUs (AMD EPYC).", "pydefect, finite-size charge corrections, 28 runs: 2 to 3 s each on 4 vCPUs (AMD EPYC), summing to 68 s.", "Its runs, timed or not, include those on the perfect crystal, and the semilocal search for the defect's structures."]}}